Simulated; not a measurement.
{"formula": "Y3Pd4In2", "space_group": "C2/m", "property": "electric field gradients and quadrupole couplings", "method": {"name": "r²SCAN", "program": "our DFT code", "known_error": "In our tests on 74 crystals, 83 quadrupole couplings of various elements lay typically 10% from the measured ones, and within 25% four times in five, though small ones can be far off."}, "notes": ["The gradients are for atoms at rest. Vzz is the tensor's principal value of largest size. A coupling is the size of eQVzz/h, for the isotope's tabulated quadrupole moment Q (Stone, IAEA, INDC(NDS)-0833, 2021). A site's number counts its element's sites in the structure's order.", "Spin–orbit coupling is left out, which can move the gradients at and beside In. In our tests it moved some heavy elements' by next to nothing, and Bi's in Bi₂Se₃ by over half."], "caution": "Some of these results are doubtful; see the notes after them.", "values": {"sites": {"Y1": {"Vzz_1e21_V_per_m2": 6.53, "asymmetry": 0.81}, "Y2": {"Vzz_1e21_V_per_m2": -1.54, "asymmetry": 0.3}, "Pd1": {"Vzz_1e21_V_per_m2": 15.2, "asymmetry": 0.41, "isotope": "105Pd", "quadrupole_coupling_size_MHz": 242, "highest_NQR_line_MHz": 70.4}, "Pd2": {"Vzz_1e21_V_per_m2": 7.76, "asymmetry": 0.41, "isotope": "105Pd", "quadrupole_coupling_size_MHz": 124, "highest_NQR_line_MHz": 36.0}, "In": {"Vzz_1e21_V_per_m2": 16.4, "asymmetry": 0.06, "Vzz_axis": "at 71° to its shortest bond (to Pd)", "isotope": "115In", "quadrupole_coupling_size_MHz": 307, "highest_NQR_line_MHz": 51.1}}}, "structure": {"cell": {"a": 9.621, "b": 4.508, "c": 8.946, "beta": 92.95}, "sites": [["Y", "2a", 0, 0, 0], ["Y", "4i", 0.3689, 0, 0.6095], ["Pd", "4i", 0.0777, 0, 0.6308], ["Pd", "4i", 0.2926, 0, 0.9105], ["In", "4i", 0.3279, 0, 0.2152]], "relaxed_in": "r²SCAN", "starting_structure": "a guess, made by putting other elements into a known structure and scaling its cell"}, "ground_state": {"method": "r²SCAN", "program": "our DFT code", "energy_above_hull_meV_per_atom": 74, "magnetic_order": "none"}, "notes_on_the_results": {"notes": ["By Löwdin's projections, In's p orbital along the axis of Vzz holds 0.78 electrons, and the two across it 0.87 each on average. These counts move charge from anions to cations, so they compare only between sites with like neighbours, and to about 0.03 electron. In our tests an imbalance of under 0.2 electron followed the gradient poorly.", "The gradient at Pd1 and Pd2 is what is left of large parts that cancel. In our repeats of gradients over 0.3 × 10²¹ V/m² that passed our other checks, our DFT code's and VASP's sizes differed by over a quarter at 3 of 36 sites of Pd and 12 of 55 of Pt.", "At Y1, Y2, Pd1 and Pd2, a coarser mesh of k-points may change the gradient by up to a quarter, or by 0.04 × 10²¹ V/m² where it is small.", "Where the asymmetry is near 1, Vzz's sign and axis say little."]}, "run_times": {"this_property": ["Our DFT code, r²SCAN single point with electric field gradients, 2 runs (9 atoms): 17 s (1,024 k-points) and 35 s (2,160 k-points) on 16 vCPUs (AMD EPYC).", "Our DFT code, r²SCAN single point (9 atoms, 450 k-points): 14 s on 16 vCPUs (AMD EPYC).", "Together these used 18 vCPU-minutes."]}}